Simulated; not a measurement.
{"fragment": "Ir(CH2CHCH2)2", "formula": "IrC6H10", "face": "Ir(100)", "about": "Part of a network of reactions for the thermal atomic layer deposition of Ir on itself. The slab was cut from the crystal at rev-vdW-DF2's lattice (a = 3.859 Å), and is 7.7 Å thick, with its lowest 60% of atoms held. In rev-vdW-DF2 its surface energy is 22% above that of the lowest face that was tried, (111). In rev-vdW-DF2's tests of this slab with Cl, CO and an adatom, a finer k-mesh than the energies' moved an energy of adsorption by up to 0.009 eV (0.5%), a wider cell (where the site was the same) by 0.02 eV (0.9%), and more held layers by 0.06 eV (3.3%), where the percentages are of those energies' mean size. This face is as it was cut. A real clean Ir(100) takes on a denser, nearly hexagonal top layer, which many adsorbates undo, and which wasn't calculated.", "method": "Plane-wave PAW DFT. rev-vdW-DF2 made the structures and vibrations, from starts that learned potentials proposed, and r²SCAN+rVV10, optB88-vdW and RPBE are single points on those structures. optB88-vdW is close kin to rev-vdW-DF2, so their agreement shows little, and RPBE has no dispersion, so it binds large fragments too weakly. A star marks what is adsorbed. Each fragment is alone in its cell on a clean face, where a film that grows is crowded and rough. Energies are electronic, with no zero-point energy unless they say so. The slab is Ir80, with its lowest 48 atoms held, in a cell of 1.19 nm² by 25 Å, with a dipole correction. Its k-mesh is 2×2 shifted for structures and 3×3 shifted for energies, which are extrapolated from a Gaussian smearing of 0.2 eV. Each energy had a search for lower electronic states. rev-vdW-DF2's also tested for a magnet, and the other methods have spin only where it found one. Free molecules and solids were relaxed in rev-vdW-DF2 too, in cells and meshes of their own, and each method has one cutoff for them and the slab. Atoms count as bonded within 1.22 times the sum of their covalent radii plus 0.1 Å, and hollows of different stacking aren't told apart. Wavenumbers are with the slab held still, so by the reduced mass the stretch of a bond to one of its atoms is too low, by up to about half where that atom is much the lighter.", "search": "The learned potential PET-MAD relaxed 112 starts, which were made by docking it at random sites. It then tried 96 changes to the lowest. Another learned potential relaxed 144 more starts. DFT relaxed 6 of the proposed structures.", "known_errors": ["Against 9 binding energies of H, O and small molecules on Ru, Rh and Ir, derived from measurements, the mean absolute error was 0.33 eV (29% of the mean size) in rev-vdW-DF2, 0.49 (43%) in r²SCAN+rVV10, 0.33 (29%) in optB88-vdW and 0.29 (25%) in RPBE. In rev-vdW-DF2, all of them were too strong. RPBE's error is mostly that of NH₃ and two alkanes, which it binds too weakly or not at all. In rev-vdW-DF2, 7 differences between them of over 0.2 eV (0.61 on average) were 25% off, and 100% had the right sign. So rev-vdW-DF2 missed our pass mark (0.2 eV and 25%, with differences under 50% off and 85% right in sign). Trends between faces are barely tested. No measured case had a halogen, a precursor or a large ligand, or was on Mo or a compound.", "In all 26 whole reactions that were checked against tabulated enthalpies (of metal halides, carbonyls and RuO₄), all four methods put the way from the gaseous precursor to the film too far uphill, by a mean 1.6 to 1.9 eV a molecule (47% to 57% of the mean size). Their spread doesn't show this error, and how it's shared among the steps is unknown.", "A random 75 early fragments were searched again, about three times as hard and from another seed. In rev-vdW-DF2 that found a state over 0.1 eV lower (3% of a mean formation energy) in 6 of them, by at most 0.8 eV. The larger ones among them had had about 50 to 65 starts on PET-MAD, where later ones have 112."], "first_starts_that_became_something_else_on_PET-MAD": {"Ir(CH2CHCH2)(CH2CHCH)* + H*": 6, "Ir(CH2CHCH2)* + CH2CHCH2*": 6, "IrH(CH2CHCH2)(CH2CHCH)*": 4, "Ir(CH2CHCH2)(CH2CCH2)* + H*": 3, "others": 3}, "formation_energy_eV": {"reaction": "Ir(solid) + 6 CH4(g) → Ir(CH2CHCH2)2* + 7 H2(g)", "rev-vdW-DF2": 3.58, "r²SCAN+rVV10": 3.81, "optB88-vdW": 3.57, "RPBE": 5.88, "range": "2.31 eV, 55% of their mean size (0.24 eV without RPBE)", "signs": "agree"}, "in_rev-vdW-DF2": {"bonded": "Ir to 4 Ir; C to 1 Ir (×4)", "bonds_to_the_slab_Å": {"Ir1–Ir(s)": [2.5, 2.5, 2.57, 2.57], "C5–Ir(s)": [2.24], "C7–Ir(s)": [2.13], "C10–Ir(s)": [2.13], "C13–Ir(s)": [2.24]}, "own_bonds_Å": {"Ir1–C2": 2.11, "C2–C5": 1.48, "C5–C7": 1.49, "C10–C13": 1.49, "Ir1–C15": 2.11, "C13–C15": 1.48}, "bader_charge_e": -0.13, "bader_charges_e": {"Ir1": 0.21, "C2": -0.13, "C5": -0.07, "C7": -0.12, "C10": -0.12, "C13": -0.07, "C15": -0.13}, "work_function_eV": {"clean": 5.81, "with_it": 4.74}, "d_band_centre_of_the_bonded_atoms_when_clean_eV": -2.02, "largest_move_of_a_slab_atom_Å": 0.28, "wavenumbers_cm-1": "86 93 95 116 119 139 140 178 186 333 336 398 400 479 490 554 563 624 625 669 671 865 872 914 916 958 965 992 996 1021 1029 1101 1103 1157 1159 1297 1298 1372 1375 1382 1386 2929 2930 2932 2936 2965 2967 2999 3000 3005 3007", "poses_and_their_eV_above_it_on_the_structures_mesh": [["Ir to 4 Ir; C to 1 Ir (×4)", 0.0], ["Ir to 4 Ir; C to 1 Ir (×3)", 0.08], ["Ir to 4 Ir; C to 1 Ir (×2); C to 2 Ir; H to 1 Ir", 0.2], ["Ir to 4 Ir; C to 1 Ir (×3)", 0.23], ["Ir to 4 Ir; C to 1 Ir (×2)", 0.34]], "structure_Å": "Ir1 0.00 0.00 1.64; C2 1.36 0.73 3.08; H3 1.87 -0.15 3.50; H4 0.75 1.24 3.84; C5 2.23 1.64 2.31; H6 2.02 2.71 2.48; C7 3.68 1.35 2.13; H8 3.97 0.36 2.51; H9 4.33 2.13 2.55; C10 -3.68 -1.35 2.13; H11 -3.96 -0.35 2.51; H12 -4.33 -2.13 2.56; C13 -2.23 -1.64 2.30; H14 -2.02 -2.71 2.47; C15 -1.35 -0.73 3.08; H16 -0.74 -1.25 3.84; H17 -1.87 0.14 3.51; Ir(s) -1.49 -1.51 0.19; Ir(s) -1.36 1.38 0.06; Ir(s) 1.36 -1.38 0.06; Ir(s) 1.50 1.51 0.19; Ir(s) 4.11 1.37 0.04; Ir(s) -4.11 -1.37 0.05"}, "run_times": ["a search for a fragment's poses with the learned potential PET-MAD (97 atoms): 1,183 s on 16 vCPUs (Intel Xeon).", "relaxations with a learned potential, and not DFT (97 atoms): 20 s on one shared H100.", "rev-vdW-DF2 relaxation of a slab, 7 runs (80 to 97 atoms): 58 to 629 s each on 16 vCPUs (AMD EPYC, Intel Xeon).", "rev-vdW-DF2 single point on a slab, with a search for lower electronic states, 4 runs (80 to 97 atoms): 29 to 1,149 s each on 16 vCPUs (AMD EPYC, Intel Xeon).", "r²SCAN+rVV10 single point on a slab, with a search for lower electronic states, 2 runs (80 to 97 atoms): 193 to 351 s each on 16 vCPUs (AMD EPYC).", "optB88-vdW single point on a slab, with a search for lower electronic states, 2 runs (80 to 97 atoms): 49 to 78 s each on 16 vCPUs (AMD EPYC).", "RPBE single point on a slab, with a search for lower electronic states, 2 runs (80 to 97 atoms): 56 to 68 s each on 16 vCPUs (AMD EPYC).", "rev-vdW-DF2 force constants of an adsorbate by finite differences in the DFT code, 3 runs (97 atoms): 752 to 1,297 s each on 16 vCPUs (AMD EPYC, Intel Xeon)."]}